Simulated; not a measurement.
{"material": "amorphous SiO₂/largely crystalline HfO₂ with an oxide layer of 50% In and 50% Nb, at 10.9×10¹⁴ cations/cm²", "family": "thinner and thicker dipole layers between amorphous silica and largely crystalline hafnia", "design": {"dopant": "Nb", "codopant": "In", "share": 50, "cations": 12}, "added_cations_1e14_per_cm2": {"In": 5.44, "Nb": 5.44}, "method": "Learned potentials made this structure. NEP89 quenched the two films, and PET-MAD relaxed them, and then, with every mass set to 25 u, melted the middle of the stack at 5000 K, held it at 3200 K for 4.5 ps, cooled it to 1400 K in 9 ps and then to 100 K, and relaxed it. r²SCAN at 500 eV (PAW, Γ point, dipole correction) then relaxed it for up to 12 steps, towards 0.12 eV/Å. Atoms tagged 0 stayed where the potentials put them, and those tagged 2 moved as one body. The undoped stacks' and crystalline oxides' values were calculated beforehand in the DFT code, with the same PAW files. A threshold shift is the vacuum step of a blank, which is the same stack with a layer of HfO₂, less this stack's. The blank's layer has as many cations as this one. What HSE06 adds to the blank is taken from a blank with eight. No cell was tested for whether bonds still join the silica to the hafnia.", "check_against_measurements": "At this dose the method failed its check. With La, Al and Y, mean shifts from the blank were 0.37 V off, where predicting no shift gives 0.29, though the three came out in the measured order. From the stack with no layer, which wasn't the check's zero, they were 0.20 V off. The measured values were interpolated or scaled from other doses, and the other elements and quantities are unchecked at this one. No measured shift was compared for In. No measured shift was compared for Nb.", "limits": "There is no silicon channel, gate metal or fixed charge, and the layer was put at the interface by hand. The potentials have no explicit long-range electrostatics. PET-MAD's energies favour large dipoles more than r²SCAN's do, so it probably exaggerates differences between layers. The slab's free faces can set its gap. The melt's height is fixed by an assumed volume for each oxide, which the added thickness mostly repeats.", "note": "This is one small glass. Its step scatters from glass to glass by 0.6 to 1.2 V, depending on the layer, so only the mean of many is a prediction. A state's shares are as the DFT code divides it among the atoms, and another division would give other shares.", "zero_of_the_shifts": "The blank only adds HfO₂ to HfO₂, which should shift nothing, yet its vacuum step lies 0.41 ± 0.05 V from that of the stack with no layer, for an unknown cause. So the zero of these shifts is unsure by about that much, and those from the blank were mostly more negative than the measured ones. This layer's mean shift is negative from the blank and positive from the stack with no layer, so the calculation doesn't show which way it moves a threshold.", "threshold_shift_of_all_cells_V": {"mean": -0.185, "standard_error": 0.071, "cells": 127, "mean_from_the_stack_with_no_layer": 0.226}, "r2SCAN": {"vacuum_step_hafnia_less_silica_eV": -1.766, "slab_gap_eV": 3.033, "highest_filled_state_shares": {"Si": 0.01, "O": 0.95, "Hf": 0.01, "In": 0.03, "Nb": 0.0}, "lowest_empty_state_shares": {"Si": 0.0, "O": 0.42, "Hf": 0.03, "In": 0.18, "Nb": 0.37}, "threshold_shift_V": 0.313, "largest_force_left_eV_per_angstrom": 0.352, "dopants": {"In": {"effective_coordination_number": 4.59, "oxygen_bond_angstrom": 2.107, "share_of_its_oxygens_on_Si": 0.16, "share_of_its_oxygens_on_Hf": 0.68}, "Nb": {"effective_coordination_number": 4.34, "oxygen_bond_angstrom": 1.906, "share_of_its_oxygens_on_Si": 0.3, "share_of_its_oxygens_on_Hf": 0.44}}, "Si_O_Si_bridges": 42, "oxygens_on_one_Si": 12, "O_O_bonds": 0}, "structure_from_the_learned_potentials": {"cell_angstrom": [10.5, 10.5, 31.0], "elements": "Si O Si O O O O O O Si O O Si O O O Si O O O Si O O O Si O O O O O Si O Si Si Si Si Si Si O O O O O Si Si O O O Si O O Si O Si Si O O Si O Si O O O O Si O O O O O Si O O O O Hf O O O O Hf O O Hf O Hf Hf O O O O O Hf O Hf O Hf O Hf Hf Hf O Hf O Hf O Hf O Hf O O Hf O O Hf O Hf O O O O O O Hf Hf Hf Hf O O O O Hf O O O O O O O O O Hf O O In O O Nb O O Nb O O O O Nb In O In O O In O O Nb O O O O O Nb Nb O In O O O O O In", "tags": "110101100111101110000000111110101111000111001001001010011001101110010001122221121222121211112112111212122211222112112211121112211222222211112212111111111111111111111111111111111111", "positions_angstrom": [[9.196, 5.237, 10.74], [5.264, 1.812, 16.427], [9.562, 9.841, 6.554], [0.809, 8.281, 11.99], [8.583, 8.67, 5.946], [9.658, 3.699, 10.728], [7.754, 0.079, 12.602], [3.155, 3.699, 8.109], [9.185, 4.072, 5.849], [2.337, 4.322, 13.017], [1.426, 10.453, 9.665], [0.466, 1.372, 11.602], [7.961, 7.422, 9.559], [2.905, 9.26, 7.842], [3.453, 8.962, 10.454], [6.38, 2.365, 12.644], [2.291, 9.125, 9.334], [1.441, 1.63, 7.545], [7.373, 2.01, 6.029], [2.531, 6.176, 7.559], [7.741, 3.559, 6.48], [5.068, 5.57, 7.839], [2.299, 7.861, 5.619], [6.284, 1.317, 8.3], [1.72, 1.224, 10.604], [1.648, 2.662, 9.839], [8.415, 5.844, 9.426], [0.919, 6.752, 17.412], [9.263, 8.234, 10.118], [8.574, 0.166, 7.571], [6.746, 6.375, 11.94], [7.752, 3.458, 8.136], [3.755, 9.952, 11.707], [6.79, 2.58, 9.232], [4.595, 4.367, 10.931], [7.682, 1.652, 12.067], [7.122, 0.737, 7.044], [2.515, 6.272, 5.942], [0.587, 4.054, 7.565], [2.877, 9.522, 13.059], [5.548, 3.414, 9.952], [3.71, 5.383, 9.988], [2.121, 0.061, 5.641], [1.067, 1.28, 5.976], [7.398, 8.248, 16.467], [4.037, 5.784, 5.465], [10.129, 0.573, 5.642], [1.301, 7.865, 9.445], [3.575, 5.255, 8.393], [0.416, 9.106, 7.066], [3.867, 1.958, 14.225], [7.108, 8.424, 6.645], [0.059, 6.072, 10.863], [5.492, 5.781, 6.278], [1.964, 9.177, 6.516], [6.809, 7.445, 10.715], [2.141, 5.925, 12.667], [1.657, 3.068, 8.281], [7.347, 8.009, 8.205], [10.285, 2.801, 11.96], [8.174, 5.579, 11.992], [6.373, 9.893, 6.486], [0.887, 3.658, 12.729], [7.793, 8.721, 14.932], [0.219, 7.664, 10.629], [0.985, 2.749, 5.267], [1.237, 5.369, 5.393], [7.637, 1.878, 10.448], [6.233, 7.219, 6.012], [6.572, 4.59, 5.952], [0.334, 4.105, 5.964], [5.572, 5.289, 11.836], [7.568, 9.778, 21.934], [2.285, 8.395, 23.913], [0.522, 3.462, 25.728], [4.034, 7.282, 24.199], [5.779, 5.875, 23.714], [0.548, 1.798, 22.072], [4.028, 1.753, 22.055], [7.538, 0.655, 25.664], [5.859, 0.628, 21.581], [4.029, 3.466, 25.726], [0.528, 0.653, 25.67], [4.027, 2.031, 24.201], [0.573, 4.438, 21.784], [0.534, 7.279, 24.206], [9.327, 5.642, 21.551], [7.525, 3.465, 25.724], [7.387, 4.613, 21.322], [9.643, 4.55, 16.992], [2.411, 8.978, 20.542], [2.205, 1.43, 20.121], [9.276, 4.614, 25.301], [9.177, 7.01, 19.962], [5.737, 5.873, 21.607], [2.272, 0.618, 23.716], [9.272, 0.472, 21.653], [0.398, 7.048, 22.087], [7.65, 3.054, 19.88], [2.275, 4.614, 25.301], [2.419, 0.178, 21.701], [5.777, 3.146, 23.906], [0.484, 8.384, 20.306], [4.026, 5.906, 25.667], [0.523, 2.028, 24.199], [4.04, 8.714, 25.728], [7.575, 8.419, 20.477], [9.191, 9.65, 19.888], [5.778, 4.616, 25.295], [7.533, 8.714, 25.726], [5.784, 8.398, 23.904], [4.294, 8.704, 19.841], [1.009, 9.287, 18.473], [9.276, 5.874, 23.72], [2.285, 5.624, 21.584], [4.188, 4.62, 21.194], [9.286, 9.867, 25.297], [9.287, 8.396, 23.912], [2.138, 4.256, 19.673], [3.935, 10.232, 18.503], [7.611, 7.064, 22.07], [0.538, 8.711, 25.733], [4.326, 9.781, 21.656], [3.546, 3.13, 15.998], [0.578, 2.906, 20.334], [7.529, 2.03, 24.195], [5.786, 9.864, 25.296], [1.544, 6.608, 20.021], [3.941, 6.946, 22.059], [5.781, 0.622, 23.714], [7.524, 5.907, 25.673], [7.533, 7.281, 24.2], [4.03, 0.655, 25.669], [2.275, 3.142, 23.916], [9.282, 0.621, 23.709], [2.27, 5.87, 23.718], [5.881, 7.28, 20.136], [2.427, 9.537, 16.334], [7.34, 9.583, 17.428], [5.782, 2.073, 19.983], [0.528, 5.903, 25.678], [2.285, 9.864, 25.301], [7.539, 1.846, 22.015], [9.276, 3.149, 23.907], [5.184, 6.237, 15.026], [3.624, 7.188, 18.564], [5.292, 4.239, 15.266], [2.358, 5.908, 18.3], [5.554, 10.122, 14.698], [6.137, 9.855, 19.85], [8.817, 5.526, 18.127], [9.546, 4.378, 19.782], [8.968, 2.362, 12.784], [6.386, 7.257, 13.269], [5.987, 7.474, 16.401], [2.233, 0.798, 17.909], [3.446, 0.09, 14.823], [3.242, 4.84, 17.113], [5.92, 0.635, 17.999], [2.612, 4.228, 14.578], [5.284, 9.751, 12.105], [9.199, 0.336, 18.021], [9.314, 1.895, 20.222], [0.459, 9.793, 21.772], [6.647, 9.317, 13.494], [0.854, 7.784, 14.817], [7.718, 1.724, 18.244], [0.503, 1.493, 18.309], [3.615, 7.368, 14.383], [3.368, 2.347, 18.087], [2.039, 7.627, 13.413], [0.827, 8.587, 16.629], [7.264, 4.579, 18.534], [5.901, 2.347, 14.539], [8.487, 7.218, 17.164], [3.507, 3.767, 11.985], [2.206, 1.478, 16.153], [9.971, 9.769, 16.391], [3.172, 0.929, 11.295], [3.849, 2.884, 20.101]]}, "structure_after_r2SCAN": {"cell_angstrom": [10.5, 10.5, 31.0], "elements": "Si O Si O O O O O O Si O O Si O O O Si O O O Si O O O Si O O O O O Si O Si Si Si Si Si Si O O O O O Si Si O O O Si O O Si O Si Si O O Si O Si O O O O Si O O O O O Si O O O O Hf O O O O Hf O O Hf O Hf Hf O O O O O Hf O Hf O Hf O Hf Hf Hf O Hf O Hf O Hf O Hf O O Hf O O Hf O Hf O O O O O O Hf Hf Hf Hf O O O O Hf O O O O O O O O O Hf O O In O O Nb O O Nb O O O O Nb In O In O O In O O Nb O O O O O Nb Nb O In O O O O O In", "tags": "110101100111101110000000111110101111000111001001001010011001101110010001122221121222121211112112111212122211222112112211121112211222222211112212111111111111111111111111111111111111", "positions_angstrom": [[9.184, 5.349, 10.832], [5.548, 2.308, 16.398], [9.562, 9.841, 6.554], [0.819, 8.43, 11.994], [8.583, 8.67, 5.946], [9.654, 3.813, 10.797], [7.76, 0.2, 12.522], [3.155, 3.699, 8.109], [9.185, 4.072, 5.849], [2.341, 4.536, 13.023], [1.416, 10.5, 9.694], [0.492, 1.478, 11.668], [7.978, 7.502, 9.583], [2.905, 9.26, 7.842], [3.477, 9.056, 10.441], [6.402, 2.505, 12.554], [2.294, 9.176, 9.339], [1.441, 1.63, 7.545], [7.373, 2.01, 6.029], [2.531, 6.176, 7.559], [7.741, 3.559, 6.48], [5.068, 5.57, 7.839], [2.299, 7.861, 5.619], [6.284, 1.317, 8.3], [1.699, 1.287, 10.619], [1.605, 2.711, 9.841], [8.394, 5.911, 9.509], [1.068, 7.212, 17.442], [9.302, 8.319, 10.081], [8.574, 0.166, 7.571], [6.754, 6.54, 11.997], [7.752, 3.458, 8.136], [3.748, 10.063, 11.677], [6.778, 2.609, 9.22], [4.628, 4.47, 10.949], [7.717, 1.766, 12.026], [7.122, 0.737, 7.044], [2.515, 6.272, 5.942], [0.587, 4.054, 7.565], [2.887, 9.667, 13.037], [5.555, 3.466, 9.971], [3.707, 5.423, 9.98], [2.121, 0.061, 5.641], [1.067, 1.28, 5.976], [7.674, 8.66, 16.423], [4.037, 5.784, 5.465], [10.129, 0.573, 5.642], [1.334, 7.898, 9.471], [3.575, 5.255, 8.393], [0.416, 9.106, 7.066], [3.99, 2.273, 14.295], [7.108, 8.424, 6.645], [0.046, 6.182, 10.944], [5.492, 5.781, 6.278], [1.964, 9.177, 6.516], [6.86, 7.607, 10.769], [2.151, 6.13, 12.676], [1.657, 3.068, 8.281], [7.347, 8.009, 8.205], [10.311, 2.917, 12.009], [8.175, 5.724, 12.087], [6.373, 9.893, 6.486], [0.917, 3.797, 12.756], [7.868, 9.146, 14.886], [0.24, 7.758, 10.656], [0.985, 2.749, 5.267], [1.237, 5.369, 5.393], [7.688, 1.951, 10.41], [6.233, 7.219, 6.012], [6.572, 4.59, 5.952], [0.334, 4.105, 5.964], [5.6, 5.448, 11.798], [7.743, 10.567, 21.812], [2.491, 9.221, 23.81], [0.728, 4.288, 25.625], [4.24, 8.107, 24.097], [5.986, 6.701, 23.611], [0.798, 2.586, 21.964], [4.257, 2.592, 21.963], [7.744, 1.481, 25.562], [6.048, 1.428, 21.499], [4.236, 4.292, 25.624], [0.735, 1.479, 25.568], [4.234, 2.856, 24.099], [0.796, 5.245, 21.676], [0.74, 8.104, 24.104], [9.563, 6.474, 21.394], [7.732, 4.29, 25.621], [7.618, 5.424, 21.019], [10.041, 4.979, 16.662], [2.544, 9.951, 20.289], [2.492, 2.307, 20.078], [9.483, 5.44, 25.198], [9.396, 7.87, 19.878], [6.004, 6.658, 21.507], [2.479, 1.444, 23.613], [9.439, 1.302, 21.549], [0.62, 7.843, 21.973], [7.828, 3.81, 19.591], [2.482, 5.439, 25.198], [2.57, 1.004, 21.627], [5.984, 3.972, 23.803], [0.665, 9.18, 20.175], [4.233, 6.731, 25.565], [0.73, 2.854, 24.096], [4.247, 9.54, 25.625], [7.778, 9.212, 20.335], [9.366, 10.511, 19.833], [5.985, 5.441, 25.192], [7.74, 9.54, 25.623], [5.991, 9.224, 23.802], [4.457, 9.401, 19.862], [0.936, 9.869, 18.237], [9.483, 6.7, 23.618], [2.505, 6.456, 21.484], [4.418, 5.446, 21.132], [9.493, 10.692, 25.194], [9.494, 9.222, 23.81], [2.412, 5.067, 19.553], [4.086, 10.846, 18.373], [7.823, 7.851, 21.961], [0.745, 9.537, 25.631], [4.467, 10.598, 21.602], [3.738, 3.596, 15.948], [0.807, 3.715, 20.241], [7.736, 2.856, 24.092], [5.993, 10.689, 25.194], [1.877, 7.469, 19.934], [4.149, 7.826, 21.895], [5.988, 1.447, 23.611], [7.731, 6.733, 25.57], [7.74, 8.107, 24.098], [4.237, 1.481, 25.567], [2.481, 3.968, 23.813], [9.489, 1.447, 23.607], [2.477, 6.696, 23.615], [6.097, 8.04, 20.049], [2.332, 9.595, 15.856], [7.575, 9.914, 17.507], [6.02, 2.881, 19.873], [0.734, 6.729, 25.575], [2.492, 10.69, 25.199], [7.706, 2.612, 21.965], [9.482, 3.974, 23.805], [5.167, 6.606, 15.317], [3.879, 7.946, 18.444], [5.377, 4.592, 15.114], [2.675, 6.605, 18.195], [5.529, 10.284, 14.694], [6.249, 10.609, 19.776], [9.392, 6.08, 17.795], [9.983, 5.295, 19.556], [8.978, 2.463, 12.81], [6.403, 7.467, 13.31], [6.416, 7.669, 16.51], [2.478, 1.501, 18.065], [3.481, 0.38, 14.732], [3.621, 5.599, 16.924], [6.219, 1.081, 17.848], [2.567, 4.467, 14.609], [5.283, 9.918, 12.071], [9.544, 0.921, 17.857], [9.491, 2.858, 20.23], [0.634, 10.596, 21.672], [6.626, 9.506, 13.453], [0.637, 7.852, 14.755], [7.979, 2.225, 18.197], [0.703, 2.183, 18.402], [3.556, 7.525, 14.483], [3.562, 3.105, 18.015], [1.996, 7.812, 13.496], [0.694, 9.002, 16.384], [7.744, 5.24, 18.182], [6.037, 2.703, 14.454], [9.064, 7.869, 16.885], [3.531, 3.939, 12.042], [2.455, 1.767, 16.265], [10.094, 10.433, 16.114], [3.174, 1.042, 11.276], [4.124, 3.719, 20.019]]}, "run_times": ["melt and quench of 2 cells with the learned potential PET-MAD, 64 runs (180 atoms): 2,372 to 5,645 s each on 4 vCPUs (AMD EPYC, Intel Xeon).", "r²SCAN relaxation, 128 runs (180 atoms): 135 to 1,018 s each on 16 vCPUs (AMD EPYC, Intel Xeon).", "HSE06 single point, 4 runs (180 atoms): 771 to 895 s each on 16 vCPUs (AMD EPYC)."]}